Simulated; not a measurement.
{"formula": "GaOF", "space_group": "Pmmn", "property": "band gap", "method": {"name": "HSE06, without phonons or spin–orbit coupling, but for the values that name the coupling", "program": "dft", "known_error": "In our tests on crystals other than halides to which it gave 4 to 6 eV, HSE06 missed 14 measured band gaps by 0.4 eV on average, nearly always too narrow, and 28 edges of absorption by as much, either way."}, "caution": "The crystal's structure or ground state is in some doubt; see the notes after the results.", "values": {"band_gap_eV": 5.08, "gap_type": "direct", "valence_top_at": "Γ", "conduction_bottom_at": "Γ", "least_direct_gap_eV": 5.08, "band_gap_with_spin_orbit_eV": 5.08}, "structure": {"origin_choice": 2, "cell": {"a": 2.99, "b": 3.767, "c": 5.652}, "sites": [["Ga", "2a", 0.25, 0.25, 0.1579], ["O", "2b", 0.25, 0.75, 0.0873], ["F", "2b", 0.25, 0.75, 0.6277]], "relaxed_in": "r²SCAN+rVV10", "starting_structure": "a calculated one from the Open Quantum Materials Database"}, "ground_state": {"method": "r²SCAN+rVV10", "program": "dft", "energy_above_hull_meV_per_atom": 64, "band_gap_eV": 3.9, "magnetic_order": "none"}, "notes_on_the_results": {"notes": ["Spin–orbit coupling doesn't change the gap in r²SCAN on this structure, and so is taken not to change HSE06's.", "The remaining notes are on the crystal's structure and ground state.", "Another structure of this formula, one from OQMD in space group P4_12_12, lies 48 meV per atom below the crystal."]}, "run_times": {"this_property": ["HSE06 single point with band energies (6 atoms, 108 k-points, bands at 4 k-points): 6 s on 16 vCPUs (AMD EPYC).", "r²SCAN single point, 2 runs (6 atoms): 6 s (144 k-points) and 8 s (600 k-points) on 4 vCPUs.", "r²SCAN single point with band energies, 2 runs (6 atoms, 144 k-points): 5 s (bands at 4 k-points) and 7 s (bands at 170 k-points) on 4 vCPUs (AMD EPYC).", "r²SCAN+SOC single point with band energies (6 atoms, 144 k-points, with a search for the band edges over many further k-points): 4 s on 16 vCPUs (AMD EPYC).", "Together these used 4.4 vCPU-minutes.", "Of these, the runs added for a study of the band edges with spin–orbit coupling (methods run: r²SCAN, r²SCAN+SOC) used 2.8 vCPU-minutes.", "A calculation may also rest on runs that weren't added for it."]}}